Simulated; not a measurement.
{"material": "Ag(001) on W₂C(101) (ζ-Fe₂N structure)", "family": "metal films on conducting carbides and nitrides", "design": {"metal": "Ag(001)", "substrate": "W2C(101)"}, "interface": "Ag(001) on W₂C(101) (ζ-Fe₂N structure)", "metal_structure": "fcc", "model": "A clean film on a clean face, at 0 K. It is strained to a common cell with at least six of its atoms to a layer, and never to a smaller one or a multiple of that, even where the two lattices match, so it usually meets the face at many different sites. The work of adhesion is the work to part them, or twice the metal's surface energy if that is less. The contact angle follows from it by the Young–Dupré equation.", "method": "r²SCAN+rVV10 with PAW at 450 eV, in the DFT code. The learned potential PET-MAD searched for the face's reconstruction and the film's placing, and DFT relaxed the lowest that it found, with the ceramic's lower half held and the film's outer layers rigid. There is no dipole correction. Each material's crystal and surface energy, and an insulator's band edges, were calculated once beforehand, and aren't among this design's timed runs.", "check_against_measurements": {"summary": "The work of adhesion was compared with published wetting, mostly read at second hand (Samsonov 1980, Xiao 1996, Nicholas 1998, Frage 2002, and others). Nearly all is of liquid drops, whose works were divided by 0.78, the median ratio of the liquids' measured tensions to the calculated surface energies. Only six pairs on these crystals were scored, too few for a verdict. Changes between Ag, Cu, Co and Ni on TiN were 0.89 J/m² off, against 1.68 for predicting none. The one change of substrate was 2.7 J/m² off, against a single doubtful angle for Co on ZrN, so the least change is supported only for a change of metal. On TiN and TiC, Ag, Cu, Co and Sn came out 0.5 to 1.2 J/m² too high. Pairs that reacted in the laboratory or were disputed were left out, though some are allowed here, such as Co on TiC. The angle was not scored, and the height is unchecked. Those six are all on the rock salt structure. Two that were found later, Cu on Mo₂C and Ag on Ti₂SnC, were missed by 0.1 and 0.2 J/m². The second was calculated to wet fully, so its value is just twice silver's surface energy. The other structures are unchecked, as are films of Sb, Bi and compounds.", "properties": {"work of adhesion": {"bar": "missed, with an error in a change of 1.30 J/m² where at most 0.45 was allowed, on 4 independent changes where 8 were needed", "least_change_taken_as_resolved": "1.5 J/m²"}}}, "work_of_adhesion_J_per_m2": 2.59, "work_to_part_J_per_m2": 2.67, "work_to_part_before_sides_relax_J_per_m2": 2.98, "work_to_part_by_PET_MAD_J_per_m2": 2.08, "given_back_as_sides_relax_J_per_m2": {"film": 0.13, "ceramic": 0.17}, "contact_angle_degrees": 0, "metal_surface_energy_J_per_m2": 1.29, "ceramic_surface_energy_mean_of_both_faces_J_per_m2": 3.32, "first_layer_above_highest_ceramic_atom_angstrom": 1.93, "first_layer_to_nearest_ceramic_atom": {"Ag–W": {"least_angstrom": 2.73, "mean_angstrom": 2.92, "film_atoms": 10, "film_atoms_near_the_least": 7, "near_means_within_angstrom": 0.35}, "Ag–C": {"least_angstrom": 2.22, "mean_angstrom": 2.81, "film_atoms": 10, "film_atoms_near_the_least": 4, "near_means_within_angstrom": 0.35}}, "in_the_top_angstrom_of_a_cell_of_the_bare_face": "2 C and 4 W", "area_angstrom2": 85.1, "film_principal_strains": [0.0522, -0.0266], "angle_as_laid_between_film_shortest_in_plane_bond_and_face_shortest_repeat_degrees": 0.0, "k_mesh": [4, 2, 1], "crystals": ["W₂C is indexed in Pbcn, with a = 4.710 Å, b = 6.064 Å, c = 5.195 Å, as DFT relaxed it. It started from the Materials Project's entry mp-2034, which PET-MAD relaxed first."], "structure_relaxed_by_PET_MAD": {"cell_angstrom": [[0.0, 6.064, 0.0], [-14.025, 0.0, 0.0], [0.0, 0.0, 28.302]], "elements": ["W", "W", "W", "W", "C", "C", "C", "C", "W", "W", "W", "W", "W", "W", "W", "W", "C", "C", "C", "C", "W", "W", "W", "W", "W", "W", "W", "W", "C", "C", "C", "C", "W", "W", "W", "W", "W", "W", "W", "W", "C", "C", "C", "C", "W", "W", "W", "W", "W", "W", "W", "W", "C", "C", "C", "C", "W", "W", "W", "W", "W", "W", "W", "W", "C", "C", "C", "C", "W", "W", "W", "W", "Ag", "Ag", "Ag", "Ag", "Ag", "Ag", "Ag", "Ag", "Ag", "Ag", "Ag", "Ag", "Ag", "Ag", "Ag", "Ag", "Ag", "Ag", "Ag", "Ag", "Ag", "Ag", "Ag", "Ag", "Ag", "Ag", "Ag", "Ag", "Ag", "Ag", "Ag", "Ag", "Ag", "Ag", "Ag", "Ag", "Ag", "Ag", "Ag", "Ag"], "positions_angstrom": [[-6.372, 2.267, 5.741], [-13.385, 2.267, 5.741], [-6.339, 5.299, 5.764], [-13.352, 5.299, 5.764], [-1.356, 5.298, 5.712], [-8.369, 5.298, 5.712], [-4.879, 3.778, 5.5], [-11.891, 3.778, 5.5], [-3.344, 5.158, 6.175], [-10.357, 5.158, 6.175], [-3.362, 2.391, 6.168], [-10.374, 2.391, 6.168], [-1.201, 3.766, 7.194], [-8.213, 3.766, 7.194], [-1.197, 0.742, 7.227], [-8.21, 0.742, 7.227], [-3.292, 0.749, 7.456], [-10.305, 0.749, 7.456], [-8.389, 2.243, 5.686], [-1.377, 2.243, 5.686], [-5.376, 0.762, 7.699], [-12.389, 0.762, 7.699], [-5.358, 3.75, 7.8], [-12.371, 3.75, 7.8], [-3.115, 2.262, 8.934], [-10.128, 2.262, 8.934], [-3.112, 5.309, 8.939], [-10.125, 5.309, 8.939], [-1.658, 3.768, 9.224], [-8.67, 3.768, 9.224], [-5.175, 5.33, 9.216], [-12.188, 5.33, 9.216], [-0.227, 5.319, 9.477], [-7.24, 5.319, 9.477], [-0.185, 2.287, 9.523], [-7.198, 2.287, 9.523], [-5.058, 3.761, 10.663], [-12.064, 3.758, 10.657], [-4.988, 0.728, 10.728], [-12.004, 0.726, 10.734], [-0.083, 0.736, 10.95], [-7.096, 0.737, 10.94], [-3.595, 2.292, 11.029], [-10.609, 2.287, 11.026], [-2.176, 0.749, 11.255], [-9.191, 0.748, 11.262], [-2.118, 3.779, 11.284], [-9.132, 3.771, 11.292], [-6.99, 2.275, 12.372], [-14.01, 2.281, 12.387], [-6.937, 5.334, 12.452], [-13.949, 5.345, 12.486], [-2.009, 5.318, 12.762], [-9.019, 5.309, 12.764], [-5.525, 3.77, 12.726], [-12.531, 3.771, 12.695], [-4.097, 5.327, 12.945], [-11.105, 5.32, 12.943], [-4.014, 2.338, 13.103], [-11.03, 2.319, 13.116], [-1.782, 3.671, 14.064], [-8.823, 3.684, 14.098], [-1.947, 0.856, 14.118], [-8.935, 0.823, 14.139], [-0.433, 2.181, 14.694], [-7.424, 2.195, 14.555], [-3.966, 0.717, 14.485], [-10.946, 0.709, 14.521], [-5.973, 0.67, 14.573], [-12.958, 0.694, 14.561], [-6.155, 3.817, 14.663], [-13.086, 3.722, 14.646], [-18.941, 5.266, 16.757], [-16.157, 5.218, 16.526], [-13.445, 5.299, 16.872], [-10.674, 5.181, 16.248], [-21.867, 5.332, 16.466], [-18.924, 8.369, 16.735], [-16.183, 8.328, 16.737], [-13.371, 8.274, 16.993], [-10.64, 8.431, 16.306], [-21.845, 8.327, 16.782], [-20.417, 6.789, 18.685], [-17.591, 6.789, 18.717], [-14.832, 6.77, 18.8], [-11.919, 6.763, 18.736], [-9.208, 6.769, 18.613], [-20.429, 3.798, 18.697], [-17.582, 3.786, 18.735], [-14.812, 3.782, 18.795], [-11.923, 3.788, 18.705], [-9.209, 3.829, 18.601], [-18.998, 5.282, 20.764], [-16.193, 5.282, 20.764], [-13.388, 5.282, 20.764], [-10.583, 5.282, 20.764], [-21.803, 5.282, 20.764], [-18.998, 8.314, 20.764], [-16.193, 8.314, 20.764], [-13.388, 8.314, 20.764], [-10.583, 8.314, 20.764], [-21.803, 8.314, 20.764], [-20.4, 6.798, 22.802], [-17.595, 6.798, 22.802], [-14.79, 6.798, 22.802], [-11.985, 6.798, 22.802], [-9.18, 6.798, 22.802], [-20.4, 3.766, 22.802], [-17.595, 3.766, 22.802], [-14.79, 3.766, 22.802], [-11.985, 3.766, 22.802], [-9.18, 3.766, 22.802]]}, "structure_relaxed_by_DFT": {"cell_angstrom": [[0.0, 6.064, 0.0], [-14.025, 0.0, 0.0], [0.0, 0.0, 28.302]], "elements": ["W", "W", "W", "W", "C", "C", "C", "C", "W", "W", "W", "W", "W", "W", "W", "W", "C", "C", "C", "C", "W", "W", "W", "W", "W", "W", "W", "W", "C", "C", "C", "C", "W", "W", "W", "W", "W", "W", "W", "W", "C", "C", "C", "C", "W", "W", "W", "W", "W", "W", "W", "W", "C", "C", "C", "C", "W", "W", "W", "W", "W", "W", "W", "W", "C", "C", "C", "C", "W", "W", "W", "W", "Ag", "Ag", "Ag", "Ag", "Ag", "Ag", "Ag", "Ag", "Ag", "Ag", "Ag", "Ag", "Ag", "Ag", "Ag", "Ag", "Ag", "Ag", "Ag", "Ag", "Ag", "Ag", "Ag", "Ag", "Ag", "Ag", "Ag", "Ag", "Ag", "Ag", "Ag", "Ag", "Ag", "Ag", "Ag", "Ag", "Ag", "Ag", "Ag", "Ag"], "positions_angstrom": [[-6.372, 2.267, 5.741], [-13.385, 2.267, 5.741], [-6.339, 5.299, 5.764], [-13.352, 5.299, 5.764], [-1.356, 5.298, 5.712], [-8.369, 5.298, 5.712], [-4.879, 3.778, 5.5], [-11.891, 3.778, 5.5], [-3.344, 5.158, 6.175], [-10.357, 5.158, 6.175], [-3.362, 2.391, 6.168], [-10.374, 2.391, 6.168], [-1.201, 3.766, 7.194], [-8.213, 3.766, 7.194], [-1.197, 0.742, 7.227], [-8.21, 0.742, 7.227], [-3.292, 0.749, 7.456], [-10.305, 0.749, 7.456], [-8.389, 2.243, 5.686], [-1.377, 2.243, 5.686], [-5.376, 0.762, 7.699], [-12.389, 0.762, 7.699], [-5.358, 3.75, 7.8], [-12.371, 3.75, 7.8], [-3.115, 2.262, 8.934], [-10.128, 2.262, 8.934], [-3.112, 5.309, 8.939], [-10.125, 5.309, 8.939], [-1.658, 3.768, 9.224], [-8.67, 3.768, 9.224], [-5.175, 5.33, 9.216], [-12.188, 5.33, 9.216], [-0.227, 5.319, 9.477], [-7.24, 5.319, 9.477], [-0.185, 2.287, 9.523], [-7.198, 2.287, 9.523], [-5.035, 3.761, 10.659], [-12.045, 3.753, 10.645], [-4.988, 0.723, 10.73], [-12.002, 0.726, 10.724], [-0.074, 0.74, 10.949], [-7.087, 0.742, 10.941], [-3.585, 2.284, 11.043], [-10.596, 2.284, 11.035], [-2.16, 0.744, 11.238], [-9.177, 0.746, 11.246], [-2.139, 3.801, 11.278], [-9.142, 3.793, 11.286], [-7.014, 2.306, 12.358], [-14.027, 2.307, 12.373], [-6.952, 5.348, 12.452], [-13.964, 5.352, 12.471], [-2.013, 5.339, 12.753], [-9.02, 5.331, 12.756], [-5.544, 3.798, 12.681], [-12.552, 3.794, 12.651], [-4.099, 5.362, 12.947], [-11.106, 5.354, 12.933], [-4.025, 2.371, 13.1], [-11.035, 2.37, 13.099], [-1.804, 3.67, 14.036], [-8.842, 3.692, 14.077], [-1.941, 0.866, 14.118], [-8.932, 0.836, 14.128], [-0.402, 2.212, 14.653], [-7.428, 2.211, 14.559], [-3.935, 0.72, 14.521], [-10.93, 0.718, 14.519], [-5.943, 0.723, 14.515], [-12.94, 0.718, 14.495], [-6.119, 3.77, 14.624], [-13.045, 3.724, 14.608], [-18.948, 5.269, 16.683], [-16.142, 5.225, 16.468], [-13.424, 5.316, 16.798], [-10.648, 5.126, 16.176], [-21.842, 5.33, 16.363], [-18.96, 8.358, 16.726], [-16.212, 8.349, 16.662], [-13.381, 8.267, 16.925], [-10.632, 8.395, 16.266], [-21.858, 8.321, 16.746], [-20.422, 6.777, 18.626], [-17.59, 6.782, 18.644], [-14.843, 6.772, 18.706], [-11.925, 6.764, 18.662], [-9.21, 6.751, 18.542], [-20.435, 3.809, 18.626], [-17.581, 3.797, 18.653], [-14.813, 3.784, 18.699], [-11.928, 3.784, 18.621], [-9.215, 3.831, 18.53], [-19.004, 5.282, 20.642], [-16.199, 5.282, 20.642], [-13.394, 5.282, 20.642], [-10.588, 5.282, 20.642], [-21.809, 5.282, 20.642], [-19.004, 8.314, 20.642], [-16.199, 8.314, 20.642], [-13.394, 8.314, 20.642], [-10.588, 8.314, 20.642], [-21.809, 8.314, 20.642], [-20.406, 6.798, 22.68], [-17.601, 6.798, 22.68], [-14.796, 6.798, 22.68], [-11.991, 6.798, 22.68], [-9.186, 6.798, 22.68], [-20.406, 3.766, 22.68], [-17.601, 3.766, 22.68], [-14.796, 3.766, 22.68], [-11.991, 3.766, 22.68], [-9.186, 3.766, 22.68]]}, "work_of_adhesion_is_capped": "The calculated work to part is larger than the metal's own work of cohesion, so the work of adhesion is the latter. The work to part is the interface's, and a margin of under about 0.1 J/m² doesn't settle which would break first.", "run_times": ["search of a film's placings with PET-MAD (112 atoms): 51 s on 16 vCPUs (AMD EPYC).", "r²SCAN+rVV10 relaxation of a slab, 5 runs (40 to 112 atoms): 53 to 432 s each on 16 vCPUs (AMD EPYC, Intel Xeon)."]}